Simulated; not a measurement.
{"formula": "LiCrGe2O6", "space_group": "P2_1/c", "property": "relaxed structure and ground state", "method": {"name": "r²SCAN+D3", "program": "dft", "in_general": "The crystal is relaxed with density functional theory in a plane-wave PAW code, using r²SCAN+D3, with spin. That is r²SCAN, a meta-GGA functional, with the D3(BJ) correction for dispersion forces. DFT starts from a learned potential's guess (PET-MAD or PET-OMat) where that lies near the starting structure, and from the starting structure too where the guess goes far. A few collinear magnetic orders are tried wherever a moment survives, and the relaxation keeps the starting symmetry unless such an order lowers it. All this is at 0 K, for perfectly ordered crystals, without zero-point energy, spin–orbit coupling or a Hubbard U. D3 adds an attraction between pairs of atoms, whose strength goes by their elements and their numbers of neighbours. It is used with Becke–Johnson damping and without its three-body term. D4 has one, but its pair terms differ too, since they depend on charges and have other fitted numbers. In the binding between layers, chains or molecules, that difference outweighed the triples in about half of 38 crystals that we compared. For some elements the pairs' strength can change abruptly with the number of neighbours, which put steps of up to 75 meV per atom in the energies of their measured crystals as we scaled the cells. Such steps turned up with Cr, Mn, Fe, Co, Ni, Ge, Mo, Tc, Ru, Pd, In, Sn, W, Re, Tl and Pb, though seldom with some of them."}, "notes": ["The dispersion term of r²SCAN+D3 can change abruptly with an atom's number of neighbours. As we scaled measured crystals' cells, this put steps of up to 53 meV per atom in the energies of some with Cr, and of up to 5 meV per atom in the energies of some with Ge. We didn't check this crystal or its elements' references for such a step. One could make its cell and energy wrong."], "caution": "Some of these results are doubtful; see the notes after them.", "values": {"volume_Å3_per_atom": 10.69, "density_g_per_cm3": 4.66, "formation_energy_eV_per_atom": -2.088, "band_gap_eV": 3.11, "least_direct_gap_eV": 3.11, "magnetic_order": "antiferromagnetic", "net_spin_moment_μB_per_formula_unit": 0.0, "largest_atomic_spin_moment_μB": 2.36}, "structure": {"cell": {"a": 9.512, "b": 8.69, "c": 5.311, "beta": 103.02}, "sites": [["Li", "4e", 0.2425, 0.0109, 0.4576], ["Cr", "4e", 0.2483, 0.6602, 0.457], ["Ge", "4e", 0.0557, 0.1585, 0.8281], ["Ge", "4e", 0.4528, 0.1552, 0.2297], ["O", "4e", 0.1138, 0.1844, 0.1651], ["O", "4e", 0.133, 0.5053, 0.2401], ["O", "4e", 0.1351, 0.6675, 0.7375], ["O", "4e", 0.3575, 0.6657, 0.1791], ["O", "4e", 0.3815, 0.206, 0.4973], ["O", "4e", 0.3851, 0.5268, 0.6688]], "relaxed_in": "r²SCAN+D3", "starting_structure": "a measured one from the Crystallography Open Database", "before_relaxation": {"space_group": "P2_1/c", "cell": {"a": 9.52, "b": 8.719, "c": 5.341, "beta": 103.15}, "sites": [["Li", "4e", 0.2429, 0.0141, 0.4639], ["Cr", "4e", 0.2487, 0.6599, 0.4614], ["Ge", "4e", 0.0542, 0.1584, 0.8246], ["Ge", "4e", 0.4532, 0.1556, 0.2266], ["O", "4e", 0.1129, 0.1891, 0.1577], ["O", "4e", 0.1308, 0.5072, 0.2447], ["O", "4e", 0.1359, 0.6679, 0.7409], ["O", "4e", 0.3573, 0.6675, 0.1841], ["O", "4e", 0.3824, 0.2094, 0.4903], ["O", "4e", 0.3858, 0.5259, 0.6688]]}}, "measured": ["Measured at 295 K: a = 9.520 Å, b = 8.719 Å, c = 5.341 Å and β = 103.15° (Redhammer et al., Acta Crystallographica C, 2008; COD 2016855). The relaxed volume is 0.9% smaller. In the measured cell, the relaxed fractional coordinates put every atom within 0.06 Å of its measured place."], "notes_on_the_results": {"notes": ["Relaxed LiCrGe₂O₆: space group P2_1/c, 40 atoms in the primitive cell, 10.69 Å³ per atom, 4.66 g/cm³", "Neighbours: Li has 6 O at 2.02 to 2.31 Å [LiO₆ octahedron, uneven bonds, angles 74 to 113°]. Cr has 6 O at 1.91 to 2.05 Å [CrO₆ octahedron, angles 81 to 98°]. Ge1 and Ge2 have 4 O at 1.71 to 1.77 Å [GeO₄ tetrahedron, angles 101 to 118°]. O1 and O5 have 2 Ge at 1.75 to 1.77 Å (122 to 126° apart) and 1 Li at 2.13 to 2.31 Å. O2 has 1 Ge at 1.71 Å, 1 Cr at 1.94 Å and 1 Li at 2.02 Å. O3 and O4 have 1 Ge at 1.76 to 1.77 Å, 2 Cr at 1.99 to 2.05 Å and 1 Li at 2.07 to 2.09 Å. O6 has 1 Ge at 1.71 Å, 1 Cr at 1.91 Å (Ge–O–Cr 148°) and 1 Li at 2.29 Å. The shortest Li–Ge distance is 2.85 Å, Li–Cr 3.03 Å, Cr–Cr 3.08 Å, Ge–Ge 3.10 Å and Cr–Ge 3.22 Å.", "Formation energy: −2.088 eV per atom, from bcc Li (space group Im-3m), antiferromagnetic bcc Cr (space group Im-3m), Ge (space group Fd-3m) and O₂ molecules.", "Magnetism: antiferromagnetic, with no net moment. Spins are opposed in all of the Cr–Cr pairs at 3.08 Å. The spins form alternating (1 0 −1) layers, 2.5 Å apart. The moments within atomic spheres, whose radii are about 0.4 of each atom's shortest bond and so grow with it, are Cr ±2.36 μB.", "This is the lowest state found from 15 collinear starts. On the structure relaxed from parallel spins, rougher runs with fewer k-points give the states these energies in meV per Cr, by the share of Cr–Cr pairs that are opposed: none at 3.09 Å, none at 5.46 Å and all at 5.58 Å, −0.5; half at 3.09 Å, none at 5.46 Å and all at 5.58 Å, −0.2; none at 3.09 Å, all at 5.46 Å and all at 5.58 Å, −0.1; half at 3.09 Å, all at 5.46 Å and all at 5.58 Å, 0.0; parallel, 0; this order (all at 3.09 Å, all at 5.46 Å and all at 5.58 Å), +0.1. With each relaxed and with the full k-points, this state lies 0.6 meV per Cr below parallel spins. The order that is lowest in the list has no final run to set against this one, so the pattern of the opposed spins is in doubt. The list leaves out further states, from +0.3 up.", "Band gap (r²SCAN+D3): 3.11 eV, direct, at the zone-boundary point k = (0.5, 0, −0.5). Here k is in the reciprocal axes of the conventional cell."], "on_the_method": {"caveats": ["The order that is lowest in the list has no final run to set against this one, so the pattern of the opposed spins is in doubt."]}}, "run_times": {"this_calculation": ["r²SCAN+D3 single point, 19 runs (spin-polarised): from 7 s (40 atoms, 16 k-points, light settings) to 81 s (40 atoms, 96 k-points) on 16 vCPUs, summing to 7.5 min.", "r²SCAN+D3 single point (40 atoms, 16 k-points, light settings): 15 s on 4 vCPUs (Intel Xeon).", "r²SCAN+D3 relaxation, 2 runs (40 atoms, 24 k-points, spin-polarised): 26 s (7 steps) and 29 s (5 steps) on 16 vCPUs (AMD EPYC).", "r²SCAN+D3 single point with band energies, 2 runs (40 atoms, 96 k-points, spin-polarised): 2.0 min (bands at 41 k-points) and 2.1 min (bands at 66 k-points) on 16 vCPUs.", "s-dftd3, D3 dispersion energies at several volumes (40 atoms): 1 s on 4 vCPUs (AMD EPYC).", "Together these used 3.3 vCPU-hours."]}}